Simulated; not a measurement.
{"formula": "C2H5O5P", "space_group": "P2_12_12_1", "property": "electric field gradients and quadrupole couplings", "method": {"name": "r²SCAN+rVV10", "program": "dft", "known_error": "In our tests on 74 crystals, 83 quadrupole couplings of various elements lay typically 10% from the measured ones, and within 25% four times in five, though small ones can be far off."}, "notes": ["The gradients are for atoms at rest. Vzz is the tensor's principal value of largest size. A coupling is the size of eQVzz/h, for the isotope's tabulated quadrupole moment Q (Stone, IAEA, INDC(NDS)-0833, 2021). A site's number counts its element's sites in the structure's order.", "Our tests had no ²H. Where water or a CH₃, NH₃ or NH₄ group turns, a measured coupling is an average, and can be far smaller.", "The remaining notes are on the crystal's structure and ground state.", "In a crystal of molecules, the gap in r²SCAN+rVV10 was typically 35 to 45% narrower than by G₀W₀ in our tests."], "structure": {"cell": {"a": 5.867, "b": 7.577, "c": 10.268}, "sites": [["C", "4a", 0.1641, 0.2501, 0.1057], ["C", "4a", 0.1626, 0.3262, 0.2407], ["H", "4a", -0.0008, 0.2956, 0.287], ["H", "4a", 0.126, 0.1184, 0.7779], ["H", "4a", 0.1426, 0.5349, 0.9873], ["H", "4a", 0.1598, 0.0326, 0.0104], ["H", "4a", 0.1813, 0.4694, 0.2367], ["P", "4a", 0.1187, 0.7641, 0.845], ["O", "4a", 0.1116, 0.2316, 0.7258], ["O", "4a", 0.1323, 0.6685, 0.9781], ["O", "4a", 0.1457, 0.9585, 0.8702], ["O", "4a", 0.1638, 0.3387, 0.0054], ["O", "4a", 0.1641, 0.0779, 0.1036]], "relaxed_in": "r²SCAN+rVV10", "starting_structure": "a measured one from the Crystallography Open Database"}, "values": {"sites": {"C1": {"Vzz_1e21_V_per_m2": 3.85, "asymmetry": 0.62}, "C2": {"Vzz_1e21_V_per_m2": 1.05, "asymmetry": 0.58}, "H1": {"Vzz_1e21_V_per_m2": 2.61, "asymmetry": 0.03, "isotope": "2H", "quadrupole_coupling_size_MHz": 0.181, "highest_NQR_line_MHz": 0.137}, "H2": {"Vzz_1e21_V_per_m2": 2.35, "asymmetry": 0.14, "isotope": "2H", "quadrupole_coupling_size_MHz": 0.163, "highest_NQR_line_MHz": 0.128}, "H3": {"Vzz_1e21_V_per_m2": 2.21, "asymmetry": 0.11, "isotope": "2H", "quadrupole_coupling_size_MHz": 0.153, "highest_NQR_line_MHz": 0.119}, "H4": {"Vzz_1e21_V_per_m2": 2.22, "asymmetry": 0.15, "isotope": "2H", "quadrupole_coupling_size_MHz": 0.153, "highest_NQR_line_MHz": 0.121}, "H5": {"Vzz_1e21_V_per_m2": 2.69, "asymmetry": 0.05, "isotope": "2H", "quadrupole_coupling_size_MHz": 0.186, "highest_NQR_line_MHz": 0.142}, "P": {"Vzz_1e21_V_per_m2": -2.73, "asymmetry": 0.77}, "O1": {"Vzz_1e21_V_per_m2": 11.3, "asymmetry": 0.77, "Vzz_axis": "at 33° to the line to its nearest atom, an H", "isotope": "17O", "quadrupole_coupling_size_MHz": 7.0, "highest_NQR_line_MHz": 1.92}, "O2": {"Vzz_1e21_V_per_m2": 11.7, "asymmetry": 0.62, "Vzz_axis": "at 32° to the line to its nearest atom, an H", "isotope": "17O", "quadrupole_coupling_size_MHz": 7.26, "highest_NQR_line_MHz": 2.04}, "O3": {"Vzz_1e21_V_per_m2": 8.75, "asymmetry": 0.3, "Vzz_axis": "towards a neighbouring P", "isotope": "17O", "quadrupole_coupling_size_MHz": 5.41, "highest_NQR_line_MHz": 1.6}, "O4": {"Vzz_1e21_V_per_m2": -13.6, "asymmetry": 0.37, "Vzz_axis": "at 86° to its shortest bond (to C)", "isotope": "17O", "quadrupole_coupling_size_MHz": 8.39, "highest_NQR_line_MHz": 2.45}, "O5": {"Vzz_1e21_V_per_m2": 12.3, "asymmetry": 0.06, "Vzz_axis": "at 46° to the line to its nearest atom, an H", "isotope": "17O", "quadrupole_coupling_size_MHz": 7.62, "highest_NQR_line_MHz": 2.28}}}, "ground_state": {"method": "r²SCAN+rVV10", "program": "dft", "energy_above_hull_meV_per_atom": 110, "magnetic_order": "none"}, "notes_on_the_results": {"notes": ["By Löwdin's projections, O2's p orbital along the axis of Vzz holds 1.47 electrons, and the two across it 1.81 each on average; O4's p orbital along the axis of Vzz holds 1.81 electrons, and the two across it 1.49 each on average; O5's p orbital along the axis of Vzz holds 1.36 electrons, and the two across it 1.73 each on average. These counts move charge from anions to cations, so they compare only between sites with like neighbours, and to about 0.03 electron. In our tests such counts followed large changes of a gradient, but not always those of about 10%.", "The remaining notes are on the crystal's structure and ground state.", "Its volume ends 6% smaller than in the measured structure from which it began. The calculation leaves out thermal and zero-point expansion."]}, "run_times": {"this_property": ["r²SCAN+rVV10 single point with electric field gradients (52 atoms, 90 k-points): 21 s on 16 vCPUs (AMD EPYC).", "r²SCAN+rVV10 single point (52 atoms, 90 k-points): 44 s on 16 vCPUs (Intel Xeon).", "Together these used 17 vCPU-minutes."]}}